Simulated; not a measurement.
{"material": "amorphous SiO₂/largely crystalline HfO₂ with an oxide layer of 75% Hg and 25% Ta", "family": "dipole layers between amorphous silica and largely crystalline hafnia", "design": {"dopant": "Hg", "codopant": "Ta", "share": 25}, "added_cations_1e14_per_cm2": {"Hg": 5.44, "Ta": 1.81}, "method": "Learned potentials made this structure. NEP89 quenched the two films, and PET-MAD relaxed them, and then, with every mass set to 25 u, melted the middle of the stack at 5000 K, held it at 3200 K for 4.5 ps, cooled it to 1400 K in 9 ps and then to 100 K, and relaxed it. r²SCAN at 500 eV (PAW, Γ point, dipole correction) then relaxed it for up to 12 steps, towards 0.12 eV/Å. Atoms tagged 0 stayed where the potentials put them, and those tagged 2 moved as one body. The undoped stacks' and crystalline oxides' values were calculated beforehand in the DFT code, with the same PAW files. A threshold shift is the vacuum step of a blank, which is the same stack with a layer of HfO₂, less this stack's.", "check_against_measurements": "This method missed its check: for six elements, differences between mean shifts were 0.32 V off, where 0.25 was allowed and predicting no change gives 0.44. That supports a large change's direction, and not its size. The other quantities are unchecked. No measured shift was compared for Hg.", "limits": "There is no silicon channel, gate metal or fixed charge, and the layer was put at the interface by hand. The potentials have no explicit long-range electrostatics. PET-MAD's energies favour large dipoles more than r²SCAN's do, so it probably exaggerates differences between layers. The slab's free faces can set its gap. The melt's height is fixed by an assumed volume for each oxide, which the added thickness mostly repeats.", "note": "This is one small glass. Its step scatters from glass to glass by 0.6 to 1.2 V, depending on the layer, so only the mean of many is a prediction. A state's shares are as the DFT code divides it among the atoms, and another division would give other shares.", "zero_of_the_shifts": "The blank only adds HfO₂ to HfO₂, which should shift nothing, yet its vacuum step lies 0.26 ± 0.05 V from that of the stack with no layer, for an unknown cause. So the zero of these shifts is unsure by about that much, and those from the blank were mostly more negative than the measured ones.", "r2SCAN": {"vacuum_step_hafnia_less_silica_eV": -0.386, "slab_gap_eV": 2.567, "highest_filled_state_shares": {"O": 0.95, "Si": 0.0, "Hf": 0.04, "Hg": 0.01, "Ta": 0.0}, "lowest_empty_state_shares": {"O": 0.51, "Si": 0.01, "Hf": 0.03, "Hg": 0.43, "Ta": 0.03}, "threshold_shift_V": -0.996, "largest_force_left_eV_per_angstrom": 0.062, "dopants": {"Hg": {"effective_coordination_number": 2.61, "oxygen_bond_angstrom": 2.101, "share_of_its_oxygens_on_Si": 0.08, "share_of_its_oxygens_on_Hf": 0.62}, "Ta": {"effective_coordination_number": 5.78, "oxygen_bond_angstrom": 1.988, "share_of_its_oxygens_on_Si": 0.08, "share_of_its_oxygens_on_Hf": 0.67}}, "Si_O_Si_bridges": 47, "oxygens_on_one_Si": 2, "O_O_bonds": 0}, "structure_from_the_learned_potentials": {"cell_angstrom": [10.5, 10.5, 29.0], "elements": "O O O O O O O O Si O Si O O O Si O Si O O Si O Si O O Si Si Si O O O Si O O O Si O Si O O O Si O O O O O O O O Si Si Si Si O Si O O O O Si O O Si O Si O Si O O O Si Si Hf O O Hf Hf O O O O Hf O O O O O Hf O Hf O O O O Hf O O Hf O Hf O Hf O O O O O O Hf O O O O Hf Hf Hf O Hf O O Hf O O O Hf O Hf O O O Hf Hf O O Hf O Hf O O O Hf O Hf O O O O Hg O O O O Hg O O Hg Hg Hg Ta Ta Hg O O", "tags": "0010101011011011001010000001111001010101011010001010001011110011101010112121222212122121111211212112121222112222121121221121221221221121111212111111111111111111111", "positions_angstrom": [[5.346, 7.885, 5.389], [6.791, 5.822, 5.79], [5.878, 0.196, 9.848], [0.037, 2.566, 6.605], [6.536, 6.612, 11.952], [3.437, 4.273, 8.024], [8.802, 5.388, 12.02], [1.665, 0.792, 5.637], [3.619, 8.979, 10.989], [7.383, 2.15, 10.271], [1.586, 2.216, 6.399], [7.314, 5.068, 9.855], [0.076, 8.947, 10.548], [2.336, 8.826, 7.136], [7.362, 0.731, 9.416], [2.068, 3.122, 10.202], [7.77, 0.373, 6.238], [4.191, 5.452, 5.766], [6.65, 3.919, 12.124], [1.474, 7.513, 7.612], [5.127, 1.851, 11.739], [8.383, 5.905, 6.059], [7.542, 0.557, 7.834], [5.347, 9.317, 7.586], [9.937, 8.491, 5.849], [5.214, 8.133, 8.7], [2.143, 9.734, 5.774], [0.216, 3.67, 11.842], [4.873, 8.667, 11.954], [3.869, 8.303, 9.546], [9.954, 10.408, 10.836], [5.153, 6.782, 7.785], [8.458, 3.424, 7.925], [1.779, 1.781, 12.694], [2.932, 2.97, 8.839], [3.425, 0.075, 10.765], [5.375, 6.476, 6.188], [7.351, 9.171, 12.302], [8.534, 5.994, 7.684], [2.305, 8.272, 11.58], [9.028, 3.075, 6.427], [7.373, 1.384, 12.845], [9.901, 4.864, 9.647], [8.937, 9.77, 5.939], [0.589, 6.38, 11.47], [9.098, 7.178, 5.313], [3.725, 9.862, 5.334], [1.899, 6.135, 6.832], [8.59, 10.375, 9.988], [8.52, 4.809, 8.795], [6.353, 8.165, 11.49], [2.922, 4.879, 6.593], [5.168, 9.394, 5.957], [10.449, 7.977, 7.304], [8.105, 10.428, 13.061], [0.84, 8.941, 5.07], [6.411, 8.1, 9.841], [0.355, 1.214, 10.506], [9.573, 0.075, 12.396], [1.128, 2.398, 11.352], [6.382, 10.398, 5.524], [2.355, 1.893, 7.786], [1.081, 7.698, 10.669], [4.298, 2.222, 9.314], [6.668, 2.352, 11.747], [8.192, 1.866, 5.73], [4.628, 1.097, 10.4], [2.261, 3.598, 5.802], [1.523, 7.218, 9.196], [8.988, 4.465, 5.575], [10.174, 5.06, 11.236], [7.287, 5.261, 11.478], [3.942, 2.433, 23.504], [10.03, 5.751, 18.48], [2.653, 4.186, 23.874], [5.526, 7.848, 18.659], [1.276, 4.185, 22.405], [0.154, 9.435, 22.108], [7.934, 5.928, 21.914], [7.928, 9.43, 21.913], [5.15, 7.474, 16.554], [3.938, 9.433, 23.505], [6.853, 9.463, 18.305], [5.407, 5.934, 22.107], [5.092, 7.683, 23.926], [6.874, 2.452, 18.282], [2.68, 9.433, 21.922], [5.548, 4.124, 18.605], [7.595, 4.088, 14.936], [3.746, 6.03, 16.54], [9.356, 0.604, 19.865], [7.898, 7.682, 23.866], [6.803, 0.695, 20.243], [1.527, 4.28, 20.079], [1.275, 7.686, 22.406], [7.919, 8.036, 15.729], [2.647, 0.683, 23.876], [2.922, 9.487, 19.821], [1.558, 7.618, 20.249], [3.944, 5.933, 23.502], [9.533, 9.436, 17.906], [6.527, 4.184, 22.4], [4.075, 0.695, 20.099], [10.339, 7.686, 23.93], [5.094, 4.184, 23.927], [2.65, 7.686, 23.878], [9.606, 2.435, 18.185], [3.006, 6.202, 14.754], [9.187, 9.433, 23.497], [2.684, 5.937, 21.921], [0.156, 2.435, 22.108], [5.403, 9.435, 22.11], [4.615, 5.996, 18.574], [9.189, 2.434, 23.498], [5.505, 0.724, 18.562], [0.334, 0.635, 18.418], [5.09, 0.684, 23.929], [2.986, 2.413, 19.816], [7.897, 0.686, 23.862], [10.337, 0.684, 23.926], [0.415, 7.655, 18.433], [5.549, 0.813, 16.369], [7.9, 4.186, 23.875], [9.356, 7.717, 19.827], [6.52, 0.685, 22.397], [7.93, 2.442, 21.914], [8.217, 9.401, 19.755], [0.159, 5.936, 22.113], [10.341, 4.182, 23.928], [1.52, 0.666, 20.243], [1.273, 0.685, 22.404], [9.188, 5.932, 23.5], [4.095, 7.793, 20.144], [7.119, 5.766, 18.238], [6.523, 7.685, 22.396], [6.85, 7.666, 20.241], [3.023, 6.026, 19.858], [1.559, 9.446, 18.32], [0.677, 4.183, 16.668], [2.682, 2.431, 21.923], [8.337, 5.864, 19.798], [5.404, 2.435, 22.109], [8.176, 2.368, 19.793], [6.832, 4.164, 20.276], [4.373, 2.424, 18.317], [2.194, 6.379, 17.973], [0.115, 8.872, 14.248], [1.592, 7.513, 14.355], [4.992, 4.495, 16.565], [9.36, 4.042, 20.032], [0.141, 0.391, 16.175], [8.31, 10.288, 14.64], [0.908, 1.132, 14.416], [4.351, 9.495, 18.301], [4.047, 4.174, 20.067], [9.46, 4.107, 15.705], [6.518, 2.448, 15.62], [7.079, 6.037, 15.925], [9.575, 9.099, 15.834], [0.29, 3.934, 18.554], [6.211, 9.424, 15.748], [0.031, 7.587, 16.452], [1.59, 2.354, 18.346]]}, "structure_after_r2SCAN": {"cell_angstrom": [10.5, 10.5, 29.0], "elements": "O O O O O O O O Si O Si O O O Si O Si O O Si O Si O O Si Si Si O O O Si O O O Si O Si O O O Si O O O O O O O O Si Si Si Si O Si O O O O Si O O Si O Si O Si O O O Si Si Hf O O Hf Hf O O O O Hf O O O O O Hf O Hf O O O O Hf O O Hf O Hf O Hf O O O O O O Hf O O O O Hf Hf Hf O Hf O O Hf O O O Hf O Hf O O O Hf Hf O O Hf O Hf O O O Hf O Hf O O O O Hg O O O O Hg O O Hg Hg Hg Ta Ta Hg O O", "tags": "0010101011011011001010000001111001010101011010001010001011110011101010112121222212122121111211212112121222112222121121221121221221221121111212111111111111111111111", "positions_angstrom": [[5.346, 7.885, 5.389], [6.791, 5.822, 5.79], [5.899, 0.191, 9.849], [0.037, 2.566, 6.605], [6.51, 6.546, 11.933], [3.437, 4.273, 8.024], [8.84, 5.439, 11.973], [1.665, 0.792, 5.637], [3.644, 8.978, 11.0], [7.456, 2.113, 10.267], [1.586, 2.216, 6.399], [7.315, 5.044, 9.846], [0.102, 8.88, 10.466], [2.336, 8.826, 7.136], [7.39, 0.701, 9.417], [2.042, 3.125, 10.179], [7.77, 0.373, 6.238], [4.191, 5.452, 5.766], [6.765, 3.863, 12.12], [1.474, 7.513, 7.612], [5.201, 1.85, 11.741], [8.383, 5.905, 6.059], [7.542, 0.557, 7.834], [5.347, 9.317, 7.586], [9.937, 8.491, 5.849], [5.214, 8.133, 8.7], [2.143, 9.734, 5.774], [0.153, 3.594, 11.794], [4.898, 8.624, 11.95], [3.877, 8.33, 9.542], [9.993, 10.342, 10.768], [5.153, 6.782, 7.785], [8.458, 3.424, 7.925], [1.786, 1.741, 12.631], [2.932, 2.97, 8.839], [3.47, 0.078, 10.809], [5.375, 6.476, 6.188], [7.407, 9.083, 12.208], [8.534, 5.994, 7.684], [2.323, 8.268, 11.561], [9.028, 3.075, 6.427], [7.451, 1.263, 12.795], [9.913, 4.863, 9.618], [8.937, 9.77, 5.939], [0.683, 6.298, 11.426], [9.098, 7.178, 5.313], [3.725, 9.862, 5.334], [1.899, 6.135, 6.832], [8.613, 10.311, 9.945], [8.52, 4.809, 8.795], [6.362, 8.098, 11.464], [2.922, 4.879, 6.593], [5.168, 9.394, 5.957], [10.449, 7.977, 7.304], [8.176, 10.302, 12.999], [0.84, 8.941, 5.07], [6.415, 8.063, 9.82], [0.376, 1.16, 10.435], [9.641, -0.022, 12.335], [1.116, 2.352, 11.309], [6.382, 10.398, 5.524], [2.355, 1.893, 7.786], [1.123, 7.653, 10.652], [4.291, 2.22, 9.337], [6.757, 2.298, 11.751], [8.192, 1.866, 5.73], [4.662, 1.102, 10.418], [2.261, 3.598, 5.802], [1.572, 7.185, 9.178], [8.988, 4.465, 5.575], [10.201, 5.025, 11.207], [7.32, 5.229, 11.468], [3.978, 1.742, 23.114], [10.026, 5.066, 18.066], [2.689, 3.495, 23.484], [5.565, 7.134, 18.277], [1.313, 3.494, 22.015], [0.19, 8.744, 21.718], [7.97, 5.237, 21.524], [7.965, 8.739, 21.523], [5.232, 6.772, 16.172], [3.975, 8.742, 23.115], [6.862, 8.777, 17.906], [5.444, 5.243, 21.717], [5.129, 6.992, 23.536], [6.885, 1.762, 17.878], [2.717, 8.742, 21.532], [5.547, 3.444, 18.229], [7.498, 3.532, 14.728], [3.79, 5.367, 16.154], [9.382, -0.063, 19.538], [7.935, 6.991, 23.476], [6.824, 0.01, 19.842], [1.544, 3.607, 19.693], [1.312, 6.995, 22.016], [7.913, 7.586, 15.188], [2.684, -0.008, 23.486], [2.949, 8.773, 19.432], [1.582, 6.916, 19.854], [3.98, 5.242, 23.112], [9.511, 8.89, 17.504], [6.564, 3.493, 22.01], [4.099, -0.009, 19.716], [10.375, 6.995, 23.54], [5.131, 3.492, 23.537], [2.687, 6.995, 23.488], [9.617, 1.742, 17.82], [3.017, 5.668, 14.398], [9.223, 8.742, 23.107], [2.72, 5.246, 21.531], [0.193, 1.744, 21.718], [5.439, 8.744, 21.72], [4.608, 5.305, 18.177], [9.225, 1.743, 23.108], [5.495, 0.02, 18.187], [0.37, -0.022, 18.089], [5.126, -0.007, 23.539], [3.01, 1.723, 19.44], [7.933, -0.005, 23.472], [10.374, -0.007, 23.536], [0.447, 6.956, 18.018], [5.387, 0.154, 15.988], [7.936, 3.495, 23.485], [9.381, 7.066, 19.377], [6.556, -0.006, 22.007], [7.967, 1.751, 21.524], [8.233, 8.75, 19.363], [0.196, 5.245, 21.723], [10.378, 3.491, 23.538], [1.565, -0.016, 19.856], [1.31, -0.006, 22.014], [9.225, 5.241, 23.11], [4.13, 7.088, 19.761], [7.121, 5.141, 17.83], [6.559, 6.994, 22.006], [6.895, 6.973, 19.848], [3.032, 5.336, 19.472], [1.554, 8.745, 17.955], [0.644, 3.43, 16.266], [2.718, 1.74, 21.533], [8.346, 5.209, 19.391], [5.441, 1.744, 21.719], [8.188, 1.689, 19.4], [6.859, 3.492, 19.867], [4.387, 1.733, 17.953], [2.194, 5.69, 17.565], [0.164, 8.403, 13.922], [1.642, 7.037, 14.098], [4.921, 3.768, 16.196], [9.378, 3.37, 19.64], [0.322, -0.201, 15.883], [8.397, 10.039, 14.551], [1.032, 0.806, 14.276], [4.356, 8.781, 17.909], [4.07, 3.49, 19.696], [9.38, 3.431, 15.399], [6.291, 1.906, 15.359], [7.245, 5.566, 15.473], [9.611, 8.608, 15.489], [0.293, 3.253, 18.181], [6.194, 8.852, 15.383], [-0.055, 6.991, 16.066], [1.611, 1.689, 17.972]]}, "run_times": ["melt and quench of 2 cells with the learned potential PET-MAD, 64 runs (163 atoms): 2,090 to 4,747 s each on 4 vCPUs (AMD EPYC, Intel Xeon).", "r²SCAN relaxation, 121 runs (163 atoms): 178 to 1,068 s each on 16 vCPUs (AMD EPYC, Intel Xeon).", "HSE06 single point, 3 runs (163 atoms): 569 to 988 s each on 16 vCPUs (AMD EPYC, Intel Xeon)."]}